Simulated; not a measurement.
{"formula": "PbCu2(TeO3)2Cl2", "space_group": "P2_1", "property": "orbital make-up of the electronic states", "method": {"name": "r²SCAN+U (U = 3 eV on Cu), with Löwdin's projections of the states", "program": "our DFT code", "known_error": "In our tests on eleven compounds of Cr to Ni, VASP's U, which acts on other orbitals than our DFT code's, gave the d states 1 to 9 points more of the valence edge, in one made the lowest empty state another band's, and moved the d states' centre up by up to 0.4 eV and the anion's p down by up to 0.6 in the five where those were compared, while another choice of orbitals often changes a share by 10 to 60% of itself."}, "notes": ["Our DFT code projects the states on free atoms' orbitals, made orthogonal by Löwdin's method, and our own script averages over energy, so counts and shares are approximate.", "A shell's centre is the mean energy of the middle 80% of its filled states, over all its element's atoms, and its marks are the means around their 10% and 90% points. Its count includes its share of the bonds, so a formally empty shell has one too.", "What a shell has below the lowest energy that is counted, as in the 2s bands of N, O and F, is left out, so its count can be short.", "Energies are from the valence-band top, and states are counted down to −12 eV, or −17 for Pb 6s and Te 5s. A shell may have gaps between its marks, so its centre is a mean and needn't be a level. Weight in a distant band can pull a mark far out, and the centre too.", "The U lowers the filled states of the shell that it acts on and raises the empty ones, so these figures depend on its size.", "The shares of the highest filled and the lowest empty state are means over any states that are degenerate with them. Those within 0.3 eV can differ, since a flatter band nearby can outweigh that state.", "The rest of the states lies in shells that aren't named, such as most elements' outer s, or in no orbital, as between the atoms. Most metals' empty p shells aren't projected on, so their neighbours' counts and shares take in part of that weight.", "These states are calculated without spin–orbit coupling, which would split Pb 6p and Te 5p.", "The remaining notes are on the crystal's structure and ground state.", "In our tests on ten oxides and oxychlorides of divalent Cu, the gap in r²SCAN with a U missed measured ones by 0.4 eV on average, and was from 1.0 too narrow to 0.4 too wide.", "r²SCAN+U can choose the wrong magnetic order, or give one to a crystal that really has none.", "Where Cu is beyond divalent, the gap and the moments can be false: r²SCAN with a U gave both to LaCuO₃, whose films are paramagnetic metals (Wang et al., arXiv:2504.07369, 2025)."], "caution": "The crystal's structure or ground state is in some doubt; see the notes after the results.", "structure": {"cell": {"a": 7.271, "b": 7.304, "c": 8.319, "beta": 96.54}, "sites": [["Pb", "2a", 0.1272, 0, 0.0592], ["Cu", "2a", 0.3184, 0.0062, 0.5878], ["Cu", "2a", 0.3611, 0.4903, 0.0897], ["Te", "2a", 0.1276, 0.3551, 0.3868], ["Te", "2a", 0.3541, 0.6288, 0.7688], ["Cl", "2a", 0.1046, 0.237, 0.772], ["Cl", "2a", 0.4486, 0.7229, 0.3774], ["O", "2a", 0.13, 0.8178, 0.6253], ["O", "2a", 0.145, 0.3702, 0.1621], ["O", "2a", 0.1899, 0.106, 0.3924], ["O", "2a", 0.2035, 0.6534, 0.9415], ["O", "2a", 0.4597, 0.8672, 0.758], ["O", "2a", 0.462, 0.0527, 0.0613]], "relaxed_in": "r²SCAN+U (U = 3 eV on Cu)", "starting_structure": "a calculated one from the Materials Project"}, "values": {"filled_shells": {"Pb 6s": {"electrons_per_atom": 1.9, "centre_eV": -5.57, "lower_mark_eV": -7.1, "upper_mark_eV": -0.6}, "Pb 6p": {"electrons_per_atom": 0.9, "centre_eV": -3.0, "lower_mark_eV": -5.4, "upper_mark_eV": -1.4}, "Cu 3d": {"electrons_per_atom": 9.2, "centre_eV": -3.48, "lower_mark_eV": -5.5, "upper_mark_eV": -1.6}, "Te 5s": {"electrons_per_atom": 1.4, "centre_eV": -8.46, "lower_mark_eV": -10.4, "upper_mark_eV": -1.4}, "Te 5p": {"electrons_per_atom": 1.9, "centre_eV": -4.32, "lower_mark_eV": -6.3, "upper_mark_eV": -1.3}, "Cl 3p": {"electrons_per_atom": 5.6, "centre_eV": -1.83, "lower_mark_eV": -3.8, "upper_mark_eV": -0.7}, "O 2p": {"electrons_per_atom": 5.0, "centre_eV": -3.03, "lower_mark_eV": -6.3, "upper_mark_eV": -0.9}}, "shares_within_0.3_eV_of_the_valence_band_top_percent": {"O 2p": 58, "Cl 3p": 13, "Cu 3d": 12, "Pb 6s": 8, "Te 5p": 3, "Te 5s": 2, "Pb 6p": 1, "the rest": 3}, "shares_within_0.3_eV_of_the_conduction_band_bottom_percent": {"Cu 3d": 63, "O 2p": 20, "Cl 3p": 8, "Te 5p": 3, "Pb 6p": 1, "the rest": 6}, "shares_of_the_highest_filled_state_percent": {"O 2p": 62, "Cu 3d": 12, "Cl 3p": 11, "Pb 6s": 8, "Te 5p": 2, "Te 5s": 1, "the rest": 2}, "shares_of_the_lowest_empty_state_percent": {"Cu 3d": 65, "O 2p": 16, "Cl 3p": 9, "Te 5p": 3, "Pb 6p": 1, "the rest": 7}}, "ground_state": {"method": "r²SCAN+U", "program": "our DFT code", "energy_above_hull_meV_per_atom": 0, "magnetic_order": "ferrimagnetic"}, "notes_on_the_results": {"notes": ["The remaining notes are on the crystal's structure and ground state.", "Its opposed Cu moments are equal, as in an antiferromagnet, and it counts as ferrimagnetic only because no symmetry relates their sites.", "The electrons with a U may settle in several states, and this is the lowest that a search found in this cell."]}, "run_times": {"this_property": ["Our DFT code, r²SCAN+U single point with density of states (26 atoms, 48 k-points, 448-point k-mesh for the density of states, spin-polarised): 5.1 min on 16 vCPUs (AMD EPYC)."]}}